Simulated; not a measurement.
{"series": "Competing phases: rutile TiO₂ with 1 M for Ti and 1 W for Ti in 8 formula units, in the lowest arrangement found, stress-free", "what_changes": "M", "about": "These values are gathered from the members' own records, and the series may have further members that aren't given here. A pair of members is compared in the methods that have both. The methods disagree on it if two put it in opposite orders, each by more than any stated margin, and it's otherwise too close to tell if one is within that margin. Signs are counted likewise. A percentage is null where the mean size is within the margin. Agreement between methods doesn't show that they're right.", "quantities": [{"quantity": "the anatase phase's energy over the rutile one's, in meV per formula unit", "methods_and_checks": ["DFT in VASP at 0 K, in small ordered cells, from structures that the learned potential PET-MAD proposed. Each functional has its own relaxations, but for HSE06, which is on the r²SCAN+rVV10 structures. Of the checks against measurements that bear on such cells, r²SCAN+rVV10 passed none and missed 1, as the members' records say. A doped cell is one arrangement in one shape of cell, either of which can decide the sign of a change. Every method here puts undoped anatase, brookite and α-PbO₂-type TiO₂ below rutile, though all three are measured to lie above it."], "members": [{"member": "Be", "note": "The rutile cell is partly rebuilt, since its framework has 1 bond that the ideal phase lacks.", "r²SCAN+rVV10": 29.8, "PBEsol": -10.6, "LDA": 11.9, "HSE06": -43.7}, {"member": "Mg", "r²SCAN+rVV10": -16.8, "PBEsol": -67.8, "LDA": -41.4, "HSE06": -104.1}, {"member": "Zn", "r²SCAN+rVV10": -1.1, "PBEsol": -55.1, "LDA": -27.8, "HSE06": -92.5}], "agreement": {"margin": 1.5, "all methods": {"on_each_member's_sign": {"agree": 1, "disagree": 1, "too_close_to_tell": 1}, "on_each_pair's_order": {"agree": 3, "disagree": 0}}, "PBEsol against r²SCAN+rVV10": {"on_each_member's_sign": {"agree": 1, "disagree": 1, "too_close_to_tell": 1}, "on_each_pair's_order": {"agree": 3, "disagree": 0}, "mean_difference": -48.5, "mean_absolute_difference_as_percent_of_the_mean_size": 304.8, "mean_absolute_difference_in_changes_between_members_as_percent_of_their_mean_size": 29.2}, "LDA against r²SCAN+rVV10": {"on_each_member's_sign": {"agree": 2, "disagree": 0, "too_close_to_tell": 1}, "on_each_pair's_order": {"agree": 3, "disagree": 0}, "mean_difference": -23.1, "mean_absolute_difference_as_percent_of_the_mean_size": 145.1, "mean_absolute_difference_in_changes_between_members_as_percent_of_their_mean_size": 18.9}, "HSE06 against r²SCAN+rVV10": {"on_each_member's_sign": {"agree": 1, "disagree": 1, "too_close_to_tell": 1}, "on_each_pair's_order": {"agree": 3, "disagree": 0}, "mean_difference": -84.1, "mean_absolute_difference_as_percent_of_the_mean_size": 528.7, "mean_absolute_difference_in_changes_between_members_as_percent_of_their_mean_size": 38.4}}}, {"quantity": "the α-PbO₂-type phase's energy over the rutile one's, in meV per formula unit", "methods_and_checks": ["DFT in VASP at 0 K, in small ordered cells, from structures that the learned potential PET-MAD proposed. Each functional has its own relaxations, but for HSE06, which is on the r²SCAN+rVV10 structures. Of the checks against measurements that bear on such cells, r²SCAN+rVV10 passed none and missed 1, as the members' records say. A doped cell is one arrangement in one shape of cell, either of which can decide the sign of a change. Every method here puts undoped anatase, brookite and α-PbO₂-type TiO₂ below rutile, though all three are measured to lie above it."], "members": [{"member": "Be", "note": "The rutile cell is partly rebuilt, since its framework has 1 bond that the ideal phase lacks. The α-PbO₂-type cell is partly rebuilt, since its framework has 1 bond that the ideal phase lacks.", "r²SCAN+rVV10": -23.9, "PBEsol": -17.6, "LDA": -33.6, "HSE06": 2.7}, {"member": "Mg", "r²SCAN+rVV10": -28.0, "PBEsol": -21.4, "LDA": -29.5, "HSE06": -10.5}, {"member": "Zn", "r²SCAN+rVV10": -31.3, "PBEsol": -22.7, "LDA": -30.4, "HSE06": -13.5}], "agreement": {"margin": 1.5, "all methods": {"on_each_member's_sign": {"agree": 2, "disagree": 1}, "on_each_pair's_order": {"agree": 0, "disagree": 2, "too_close_to_tell": 1}}, "PBEsol against r²SCAN+rVV10": {"on_each_member's_sign": {"agree": 3, "disagree": 0}, "on_each_pair's_order": {"agree": 2, "disagree": 0, "too_close_to_tell": 1}, "mean_difference": 7.17, "mean_absolute_difference_as_percent_of_the_mean_size": 25.8, "mean_absolute_difference_in_changes_between_members_as_percent_of_their_mean_size": 31.1}, "LDA against r²SCAN+rVV10": {"on_each_member's_sign": {"agree": 3, "disagree": 0}, "on_each_pair's_order": {"agree": 0, "disagree": 2, "too_close_to_tell": 1}, "mean_difference": -3.43, "mean_absolute_difference_as_percent_of_the_mean_size": 14.5, "mean_absolute_difference_in_changes_between_members_as_percent_of_their_mean_size": 143.2}, "HSE06 against r²SCAN+rVV10": {"on_each_member's_sign": {"agree": 2, "disagree": 1}, "on_each_pair's_order": {"agree": 3, "disagree": 0}, "mean_difference": 20.6, "mean_absolute_difference_as_percent_of_the_mean_size": 74.4, "mean_absolute_difference_in_changes_between_members_as_percent_of_their_mean_size": 123.0}}}]}